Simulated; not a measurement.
{"formula": "Rb2LiBO3", "space_group": "C2", "property": "refractive index and optical absorption", "method": {"name": "r²SCAN by independent particles, moved to HSE06's gap, without excitons, local fields, phonons or spin–orbit coupling", "program": "dft", "known_error": "In our tests on 54 crystals with direct gaps over 1.2 eV, it missed the refractive index measured below the gap by 3% on average, while Abbe numbers were about a quarter too high, and absorption near the edge was often only half the measured."}, "notes": ["The remaining notes are on the crystal's structure and ground state.", "The gap in r²SCAN is typically 20 to 30% too narrow, by our tests."], "values": {"refractive_index_at_long_wavelengths": 1.61, "electronic_permittivity": 2.6, "refractive_index_at_589_nm": 1.63, "refractive_index_at_589_nm_by_polarisation": {"at 42° from a": 1.61, "along b": 1.63, "at 30° from c": 1.64}, "birefringence_at_long_wavelengths": 0.028, "birefringence_at_589_nm": 0.03, "abbe_number": 60, "onset_of_direct_absorption_at_1_per_μm_eV": 6.19, "onset_above_band_gap_eV": 0.95, "onset_of_direct_absorption_at_10_per_μm_eV": 7.37, "direct_absorption_at_589_nm_per_μm": 0, "efficiency_of_an_ideal_solar_cell_0.5_μm_thick_by_direct_absorption_percent": 0.0}, "structure": {"cell": {"a": 9.03, "b": 6.162, "c": 7.759, "beta": 102.47}, "sites": [["Rb", "2a", 0, 0, 0], ["Rb", "2b", 0, 0.1717, 0.5], ["Rb", "4c", 0.1742, 0.6702, 0.6815], ["Li", "4c", 0.1343, 0.4153, 0.9705], ["B", "4c", 0.1511, 0.6391, 0.2132], ["O", "4c", 0.0662, 0.4462, 0.1962], ["O", "4c", 0.1401, 0.7938, 0.3369], ["O", "4c", 0.2421, 0.6722, 0.0903]], "relaxed_in": "r²SCAN", "starting_structure": "a calculated one from the Open Quantum Materials Database"}, "ground_state": {"method": "r²SCAN", "program": "dft", "energy_above_hull_meV_per_atom": 0, "magnetic_order": "none"}, "notes_on_the_results": {"notes": ["Every transition is moved up by 1.00 eV, which makes the least direct gap 5.24 eV, as in HSE06. That is also its band gap.", "The transition across r²SCAN's least direct gap, at Γ, is weak: its Kane energy 2|p|²/m is 0.05 eV, as a mean over polarisations. The first transition at that point whose mean Kane energy is 1 eV or more lies 0.94 eV higher.", "Direct absorption that is under 1 per μm, but can still matter in a thick piece, begins at the least direct gap of 5.24 eV.", "Some polarisation reaches 1 per μm at 6.16 eV, and at 6.51 eV all of them do, a spread of 0.36 eV. The first polarisation lies at 30° from a and the last at 46° from c, 86° apart.", "Up to 12 eV, the mean ε₂, smoothed by 0.1 eV, has peaks of 2.4 at 9.1 eV and 2.2 at 10.9 eV.", "The onsets share the error of HSE06's gap. In our tests on crystals other than halides to which it gave 4 to 6 eV, HSE06 missed 14 measured band gaps by 0.4 eV on average, nearly always too narrow, and 28 edges of absorption by as much, either way."]}, "run_times": {"this_property": ["HSE06 single point with band energies (14 atoms, 30 k-points, bands at 4 k-points): 11 s on 16 vCPUs (AMD EPYC).", "r²SCAN single point with independent-particle optics (14 atoms, 75 k-points, 87 bands, k·p interpolation between the k-points): 56 s on 4 vCPUs (AMD EPYC).", "r²SCAN single point with independent-particle optics (14 atoms, 75 k-points, 1 k-point for the optics, 26 empty bands): 28 s on 4 vCPUs (Intel Xeon).", "Together these used 8.5 vCPU-minutes."]}}